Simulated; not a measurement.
{"formula": "Mn5O8", "space_group": "C2/m", "property": "magnetic ordering temperature, exchange couplings and magnons", "method": {"name": "r²SCAN+U (U = 1.7 eV on Mn) fit to collinear orders' energies, with a classical Monte Carlo", "program": "The DFT code and UppASD 6.0.2", "known_error": "On oxides and fluorides with a U it was mostly too low, and came within a quarter of the measured ordering temperature for 7 of 9 in our first test but only 1 of 11 in a second, where it gave 0.1 to 2 times the measured one, and it was far too high for a ferromagnetic iodide."}, "notes": ["These values belong to the calculated collinear order, which may well not be the real one, and another order would have others.", "The couplings are from the energies of collinear orders, with the relaxed crystal held. 26 runs were made, in cells of up to 26 atoms. The k-meshes have 32 to 72 points.", "The model leaves out anisotropy, which can hold a collinear order against a small gain.", "The Curie–Weiss temperature is much rougher than an ordering temperature, and can have the wrong sign where couplings compete.", "A coupling's neighbours are the number of such pairs that an atom of its first site has, on average.", "With a U the couplings and magnons may still be too strong. Classical spins order too low, which can hide that in the temperature.", "An element's sites are numbered as they come in the structure.", "The remaining notes are on the crystal's structure and ground state.", "In our tests on oxides, the gap in r²SCAN with a U missed measured ones by 0.5 eV on average, and was about as often too wide as too narrow.", "r²SCAN+U can choose the wrong magnetic order, or give one to a crystal that really has none."], "caution": "Some of these results are doubtful; see the notes after them.", "structure": {"cell": {"a": 10.357, "b": 5.731, "c": 4.876, "beta": 109.27}, "sites": [["Mn", "2a", 0, 0, 0], ["Mn", "4h", 0, 0.2595, 0.5], ["Mn", "4i", 0.2809, 0, 0.8439], ["O", "4i", 0.1026, 0, 0.4072], ["O", "4i", 0.3944, 0, 0.5644], ["O", "8j", 0.1097, 0.2252, 0.8941]], "relaxed_in": "r²SCAN+U (U = 1.7 eV on Mn)", "starting_structure": "a measured one from the Crystallography Open Database"}, "values": {"neel_temperature_K": null, "mean_field_temperature_K": null, "curie_weiss_temperature_K": 90, "model_keeps_the_order": false, "magnon_bandwidth_meV": null, "mean_spins_with_what_they_induce_μB": {"Mn1": 3.0, "Mn2": 3.0, "Mn3": 5.0}, "chief_couplings": [{"pair": "Mn1–Mn2", "distance_Å": 2.86, "neighbours": 4, "spins": "parallel", "J_meV": 4.3}, {"pair": "Mn1–Mn2", "distance_Å": 4.89, "neighbours": 4, "spins": "parallel", "J_meV": 0.8}, {"pair": "Mn2–Mn2", "distance_Å": 2.97, "neighbours": 1, "spins": "parallel", "J_meV": 9.1}, {"pair": "Mn2–Mn3", "distance_Å": 3.2, "neighbours": 2, "spins": "parallel", "J_meV": 2.5}, {"pair": "Mn2–Mn3", "distance_Å": 3.53, "neighbours": 2, "spins": "opposed", "J_meV": -4.9}, {"pair": "Mn1–Mn3", "distance_Å": 3.24, "neighbours": 2, "spins": "parallel", "J_meV": 4.5}, {"pair": "Mn1–Mn3", "distance_Å": 3.58, "neighbours": 4, "spins": "opposed", "J_meV": 1.8}, {"pair": "Mn1–Mn3", "distance_Å": 4.18, "neighbours": 2, "spins": "parallel", "J_meV": 16.2}, {"pair": "Mn3–Mn3", "distance_Å": 3.4, "neighbours": 2, "spins": "opposed", "J_meV": 1.0}, {"pair": "Mn3–Mn3", "distance_Å": 4.29, "neighbours": 1, "spins": "parallel", "J_meV": -3.3}, {"pair": "Mn3–Mn3", "distance_Å": 4.88, "neighbours": 2, "spins": "parallel", "J_meV": 1.4}]}, "measured": ["The measured magnetic order is antiferromagnetic, in an A-type pattern, at 9 K, by neutron diffraction, on a powder (Ashwin Kishore et al., Physical Chemistry Chemical Physics, 2016).", "The measured Néel temperature is about 136 K (quoted by Kishore et al., arXiv:1606.06603, 2016).", "A real order can be non-collinear, or repeat over a longer distance than any of the few arrangements that are calculated."], "ground_state": {"method": "r²SCAN+U", "program": "dft", "energy_above_hull_meV_per_atom": 0, "magnetic_order": "antiferromagnetic", "kind_of_order_is_decided_in_this_method": false}, "notes_on_the_results": {"notes": ["They are fitted to E = −Σ J e·e over pairs of unit vectors, so a positive J favours parallel spins. There are 16 couplings, out to 4.9 Å, which take in those of longer bonds. Of the couplings, 5 are too small to tell from none, and taken as none. The fit misses the energies by 0.51 meV per spin, where those energies span 32 meV per spin. So large a misfit could hide weak couplings that matter, so the results are rough.", "All of one atom's couplings add up to: Mn1 +55.0, Mn2 +34.2, Mn3 +29.6 meV. In such a sum each counts as positive where it favours this order. In the model, parallel spins lie 4.2 meV per spin above this order, with the structure held.", "Cooled in UppASD, the model ends in a spiral or canted state, 0.23 meV per spin below this order. That gain is 1.2% of the cooled state's energy. In that state the Mn2–Mn3 pairs at 3.53 Å that are opposed in this order have a mean cosine of −0.81, and the Mn3–Mn3 pairs at 4.29 Å that are parallel in this order have a mean cosine of +0.04. The gain is under twice what the fit misses its own energies by, so it doesn't show which state is really lower.", "In a classical Monte Carlo (UppASD) the cooled state orders at 74 K, against 151 K in mean field. Since that state isn't the collinear order that was calculated, neither of its temperatures is given as a value.", "With the same couplings, quantum spins that all had one S would have mean-field and Curie–Weiss temperatures (S + 1)/S times as large as these classical ones. But the model's moments differ in size, and if the real spins do too, no such factor holds."]}, "run_times": {"this_property": ["r²SCAN+U single point, 17 runs (spin-polarised): from 19 s (13 atoms, 72 k-points) to 60 s (26 atoms, 36 k-points) on 4 vCPUs, summing to 12 min.", "r²SCAN+U single point, 9 runs (26 atoms, spin-polarised): from 11 s (32 k-points) to 66 s (40 k-points) on 16 vCPUs, summing to 5.2 min.", "UppASD, classical Heisenberg Monte Carlo temperature scan with the model's ground state (10 spins and 60 couplings per cell, supercells of some thousands of spins): 49 s on 16 vCPUs (AMD EPYC).", "Together these used 2.4 vCPU-hours."]}}